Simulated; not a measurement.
{"molecule": "AlMe2(Me-amd)", "what": "The cross section and rate for the ionisation of (N,N'-dimethylacetamidinato)dimethylaluminium by electrons, with its polarisability, in the gas", "formula": "C6H15AlN2", "ligands": {"Me": "methyl", "Me-amd": "N,N'-dimethylacetamidinato"}, "about": "Each species is calculated as one molecule in vacuum, in its lowest form found. Molecules are chosen to fill series, and some have never been made.", "series": ["The ions of MMe2(Me-amd), in the gas", "The ions of AlMe2X, in the gas", "The ions of AlMeₙ(Me-amd), in the gas"], "method": {"structure": "The lowest form found of the neutral, a singlet, from starts that the learned potential OrbMol-v2 proposed. It was relaxed in ωB97X-D3(BJ), in PySCF.", "cross_section": "The binary-encounter-Bethe (BEB) model of Kim and Rudd (Phys. Rev. A 50, 3954), a formula with no fitted constant, on the binding and kinetic energies of Hartree–Fock orbitals from PySCF 2.15.1. Those are in def2-TZVP. The level with the largest share (100%) of the orbital that ωB97X-D3(BJ)'s ion lacks is moved to ωB97M-V's vertical ionisation energy, as is any that lies above that, and the others keep Hartree–Fock's energies, which are often too deep. The rates depend strongly on those levels, so they're rougher than the peak. It's the total over all the ions that a collision gives, but leaves out excitation followed by autoionisation. Orbitals of like energies are listed together. Atoms beyond Ne have that basis uncontracted, and SBKJC core potentials, after Huo and Kim (Chem. Phys. Lett. 319, 576). Ionisation from those cores is left out.", "on_G₀W₀'s_levels": "The same sum, on ωB97X-D3(BJ)'s orbitals in that basis, with their binding energies from PySCF's G₀W₀ (density-fitted, by analytic continuation), and with no level moved. Each estimates a band of the photoelectron spectrum, without spin–orbit coupling, though beyond about 20 eV a real band often breaks up into satellites. Levels that DFT puts deeper than 40 eV only keep DFT's energies, and are marked so. A level's make-up is Löwdin's, in the free atoms' orbitals.", "dipole_and_polarisability": "ωB97M-V without its VV10 term, in PySCF, with all electrons in x2c-TZVPPall and diffuse functions. The polarisability is the electronic part alone, from the dipole in small static fields."}, "checks_against_measurements": ["On 13 measured peak cross sections of main-group molecules (etchants, CO2 and halides of Si, Ga, Ge and Sn), BEB on Hartree–Fock's levels is off by a mean of 1.54 Å² (20.6%), and it misses the limits that were set beforehand (20% in values, 50% in their differences, and 85% of those with the right sign). Its mean signed error is -9.8%, and its largest is 3.71 Å². Its differences between related molecules are 38% off, and 10 of the 11 that are clearly not zero have the right sign. On those 13, BEB on G₀W₀'s levels is off by 22.7%, and misses the limits too. On 7 more (alcohols, oxides of nitrogen and C2H2), which are too few to judge, the two are off by 12.5% and 20.6%, or 16.1% and 19.5% with a rough value for SiMe4.", "The rates, and the cross sections away from the peak, aren't checked.", "On 240 measured photoelectron bands up to 20 eV, of 50 small closed-shell molecules with no metal (matched in order), G₀W₀ is off by a mean of 0.24 eV (1.6%) and at most 1.0 eV, which passes the limit of 3% that was set beforehand. On 58 measured first bands of closed shells, many with heavy atoms, G₀W₀ is off by a mean of 0.15 eV (1.3%) and at most 0.5 eV, which passes the limit of 3% that was set beforehand. Radicals' aren't checked.", "On 16 measured polarisabilities (of hydrides, halides, three metallocenes and OsO4), ωB97M-V is off by a mean of 0.31 Å³ (3.6%), which passes the limit of 6% that was set beforehand, as do its trends. It had no case like this one, so this counts as unchecked."], "vertical_ionisation_energy_eV": {"ωB97M-V": 8.03, "PBE0-D3(BJ)": 7.88, "r²SCAN-D4": 7.75, "B2GP-PLYP-D3(BJ)": 8.1, "CCSD(T)": 8.11}, "Hartree–Fock_orbitals_[binding_eV,kinetic_eV,electrons]": [[9.1, 44.4, 2, "moved to the ionisation energy"], [9.8, 28.3, 2], [10.8, 34.2, 2], [12.8, 40.7, 2], [13.0, 32.4, 2], [13.4, 30.0, 2], [13.6, 25.3, 4], [13.8, 24.5, 4], [15.0, 38.4, 2], [15.4, 32.3, 2], [15.7, 28.6, 4], [16.1, 26.8, 2], [17.4, 26.2, 2], [18.2, 32.5, 2], [18.3, 36.0, 2], [19.8, 40.5, 2], [23.9, 31.7, 4], [24.2, 41.6, 2], [26.5, 37.4, 2], [27.6, 38.3, 2], [31.6, 50.2, 2], [35.0, 48.5, 2], [305.8, 435.9, 12], [422.9, 601.8, 4]], "BEB_cross_section_Å²": {"10 eV": 0.392, "12 eV": 1.17, "15 eV": 3.09, "20 eV": 7.97, "30 eV": 15.3, "50 eV": 21.4, "70 eV": 22.7, "100 eV": 22.1, "200 eV": 17.5, "500 eV": 10.2, "1000 eV": 6.16}, "its_peak": {"eV": 74, "Å²": 22.7}, "BEB_rate_coefficient_for_Maxwellian_electrons_m³_per_s": {"kT = 2 eV": {"value": 6.7e-16, "with_the_methods'_highest_and_lowest_ionisation_energies": [6.5e-16, 7.5e-16]}, "kT = 3 eV": {"value": 4.8e-15, "with_the_methods'_highest_and_lowest_ionisation_energies": [4.7e-15, 5.1e-15]}, "kT = 5 eV": {"value": 3e-14, "with_the_methods'_highest_and_lowest_ionisation_energies": [2.9e-14, 3.1e-14]}, "kT = 10 eV": {"value": 1.5e-13, "with_the_methods'_highest_and_lowest_ionisation_energies": [1.5e-13, 1.6e-13]}}, "on_G₀W₀'s_levels": {"G₀W₀_levels_[binding_eV,kinetic_eV,electrons,make-up]": [[8.3, 46.2, 2, "85% N 2p"], [9.2, 28.9, 2, "77% C 2p"], [10.0, 36.6, 2, "51% C 2p, 27% N 2p"], [11.6, 42.4, 2, "51% N 2p"], [12.1, 32.8, 2, "46% C 2p, 27% H 1s"], [12.5, 29.1, 2, "50% C 2p"], [13.0, 25.7, 6, "57% C 2p, 37% H 1s"], [13.2, 24.5, 2, "59% C 2p, 37% H 1s"], [14.0, 38.4, 2, "50% C 2p, 25% N 2p"], [14.4, 34.0, 2, "53% C 2p, 31% H 1s"], [14.7, 29.2, 4, "59% C 2p, 31% H 1s"], [15.0, 27.3, 2, "54% C 2p, 30% H 1s"], [16.0, 26.7, 2, "56% C 2p, 21% N 2p"], [16.6, 32.4, 2, "48% C 2p, 27% N 2p"], [16.8, 36.3, 2, "45% C 2p, 29% N 2p"], [17.7, 41.0, 2, "35% C 2p, 20% N 2p"], [21.0, 32.5, 4, "51% C 2s, 39% H 1s"], [21.5, 43.2, 2, "31% C 2s, 30% H 1s"], [23.4, 38.2, 2, "39% C 2s, 25% N 2p"], [24.1, 39.5, 2, "50% C 2s, 25% H 1s"], [26.9, 50.7, 2, "44% N 2s, 24% C 2p"], [29.6, 49.1, 2, "40% N 2s, 32% C 2s"], [279.7, 435.5, 12, "99% C 1s", "DFT's"], [391.7, 601.3, 4, "100% N 1s", "DFT's"]], "BEB_cross_section_Å²": {"10 eV": 0.403, "12 eV": 1.35, "15 eV": 3.99, "20 eV": 9.74, "30 eV": 17.9, "50 eV": 24.3, "70 eV": 25.5, "100 eV": 24.6, "200 eV": 19.2, "500 eV": 11.1, "1000 eV": 6.72}, "its_peak": {"eV": 71, "Å²": 25.5}, "BEB_rate_coefficient_for_Maxwellian_electrons_m³_per_s": {"kT = 2 eV": 7.9e-16, "kT = 3 eV": 5.8e-15, "kT = 5 eV": 3.6e-14, "kT = 10 eV": 1.8e-13}, "agreement": "Its first level, at 8.34 eV, is 4% above ωB97M-V's vertical ionisation energy. Its peak is 12% above that on Hartree–Fock's levels, and its rate at kT = 3 eV is 21% above theirs."}, "in_ωB97M-V": {"dipole_moment_D": 4.07, "mean_polarisability_Å³": 17.3}, "atoms_in_ωB97X-D3(BJ)_Å": "Al 0.000 0.000 0.000; C 0.818 -1.533 0.910; H 1.569 -1.214 1.655; H 0.069 -2.130 1.460; H 1.326 -2.215 0.207; C -0.959 1.360 1.040; H -0.305 1.835 1.792; H -1.364 2.165 0.403; H -1.808 0.924 1.597; C 2.232 1.457 -1.844; N 1.051 0.713 -1.475; C 0.178 0.214 -2.342; C 0.264 0.333 -3.837; N -0.809 -0.420 -1.717; C -1.898 -1.063 -2.410; H 2.767 1.749 -0.929; H 2.933 0.863 -2.458; H 1.994 2.385 -2.394; H -0.633 0.842 -4.221; H 0.289 -0.671 -4.288; H 1.153 0.889 -4.157; H -2.487 -0.355 -3.021; H -1.554 -1.877 -3.074; H -2.581 -1.508 -1.673", "run_times": ["ωB97X-D3(BJ) relaxations of a neutral species, with its vibrations, and its single points in four functionals and with spin–orbit coupling, and its ions at that structure, its Hartree–Fock orbitals and its dipole in small fields, in PySCF (24 atoms): 722 s on 8 vCPUs (AMD EPYC).", "ωB97X-D3(BJ) single points of a neutral and its cation, with the neutral's Hartree–Fock orbitals and G0W0 levels, in PySCF (24 atoms): 177 s on 8 vCPUs (Intel Xeon)."]}